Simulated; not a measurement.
{"fragment": "NH3", "formula": "H3N", "covered_by": "C6H6*, 3 in the cell, or 1.7 a nm²", "abbreviations": {"C6H6": "benzene, C6H6"}, "face": "Mo(110)", "about": "Part of a network of reactions for the thermal atomic layer deposition of Mo on itself. The slab was cut from the crystal at rev-vdW-DF2's lattice (a = 3.149 Å), and is 6.7 Å thick, with its lowest 50% of atoms held. In rev-vdW-DF2's tests of this slab with Cl, CO and an adatom, a finer k-mesh than the energies' moved an energy of adsorption by up to 0.03 eV (1.5%), a wider cell (where the site was the same) by 0.02 eV (0.8%), and more held layers by 0.02 eV (0.9%), where the percentages are of those energies' mean size. ", "method": "Plane-wave PAW DFT in our DFT code. rev-vdW-DF2 made the structures and vibrations, from starts that learned potentials proposed, and r²SCAN+rVV10, optB88-vdW and RPBE are single points on those structures. optB88-vdW is close kin to rev-vdW-DF2, so their agreement shows little. RPBE has no dispersion, so it binds large fragments too weakly, to the slab and to each other. A star marks what is adsorbed. Energies are electronic, with no zero-point energy unless they say so. PET-MAD ran with D3 dispersion. The slab is Mo100, with its lowest 50 atoms held, in a cell of 1.75 nm² by 22.5 Å, with a dipole correction. Its k-mesh is 2×2 shifted for structures and 3×3 for energies, which are extrapolated from a Gaussian smearing of 0.2 eV. Each energy had a search for lower electronic states. rev-vdW-DF2's also tested for a magnet, and the other methods have spin only where it found one. In a bond or a structure the slab's atoms are marked (s) and the layer's (l), and z is from the slab's highest atom under the layer alone. Atoms count as bonded within 1.22 times the sum of their covalent radii plus 0.1 Å, and hollows of different stacking aren't told apart. Wavenumbers are with the slab held still, so by the reduced mass the stretch of a bond to one of its atoms is too low, by up to about half where that atom is much the lighter. The layer is held still too, so the stretch of a heavy atom's bond to one of its light atoms can be several times too low. The layer's copies are spectators, and whatever the equation names is added to them. Every structure has that same count, which stay whole on the slab but are arranged anew, and its energy is taken against the layer alone, as its own search arranged it, which needn't be the lowest way. What is added can squeeze the spectators into the rest of a small cell, which can cost more than on a wide face at this coverage. Only a metal atom that is added, bare or in a complex, may bond to spectators, and not if one of its ligands is their like. Any other bond to one counts as another species, and so as another step. Whether such a layer would form, or last at a process's temperature, isn't tested here.", "the_layer_alone_in_rev-vdW-DF2": {"copies_by_their_bonds": {"C to 1 Mo (×3); C to 2 Mo (×2); C to 3 Mo": 3}}, "known_errors": ["Against 9 binding energies of H, O and small molecules on Ru, Rh and Ir, derived from measurements, the mean absolute error was 0.33 eV (29% of the mean size) in rev-vdW-DF2, 0.49 (43%) in r²SCAN+rVV10, 0.33 (29%) in optB88-vdW and 0.29 (25%) in RPBE. In rev-vdW-DF2, all of them were too strong. RPBE's error is mostly that of NH₃ and two alkanes, which it binds too weakly or not at all. In rev-vdW-DF2, 7 differences between them of over 0.2 eV (0.61 on average) were 25% off, and 100% had the right sign. So rev-vdW-DF2 missed our pass mark (0.2 eV and 25%, with differences under 50% off and 85% right in sign). Trends between faces are barely tested. No measured case had a halogen, a precursor or a large ligand, or was on Mo or a compound.", "That check is of clean faces. Among spectators only two values were checked, water's binding among O on Ru and CO's barrier to burning among O on Rh (with 0.44 of a layer, against the measured 0.5), and the mean absolute error was 0.18 eV (20% of the mean size) in rev-vdW-DF2, 0.33 (37%) in r²SCAN+rVV10, 0.18 (21%) in optB88-vdW and 0.27 (30%) in RPBE. These are too few for a pass.", "A lower arrangement may exist. A fragment that is no step's reactant has seldom had such a start.", "Of 161 random states and tops on covered faces, a search twice as long from another seed found one lower by over 0.1 eV for 29 (18%), by 1.12 eV at most, and only a higher one for 25. It found one for 1 of the 2 that had none.", "In 14 random cases with no spin in the narrower cells, VASP's r²SCAN+rVV10 gave the saddles' heights over their two ends within 0.008 eV of this program's on average (1.0% of their mean size), and 0.04 eV at worst."], "search": "The learned potential PET-MAD relaxed 69 starts, and then 32 changes to the lowest. Another learned potential relaxed the lowest again. DFT relaxed 4 of the proposed structures.", "reaction": "NH3(g) → NH3*", "its_energy_eV": {"covered": {"rev-vdW-DF2": -0.86, "r²SCAN+rVV10": -0.91, "optB88-vdW": -0.86, "RPBE": -0.19, "range": "0.72 eV, 102% of their mean size (0.05 eV without RPBE)", "signs": "agree"}, "clean": {"rev-vdW-DF2": -1.12, "r²SCAN+rVV10": -1.21, "optB88-vdW": -1.12, "RPBE": -0.67}}, "rise_from_the_clean_face_eV": {"rev-vdW-DF2": 0.26, "r²SCAN+rVV10": 0.3, "optB88-vdW": 0.26, "RPBE": 0.47, "range": "0.21 eV, 65% of their mean size (0.04 eV without RPBE)", "signs": "agree"}, "in_rev-vdW-DF2": {"bonded": "N to 1 Mo", "bonded_on_the_clean_face": "N to 1 Mo", "bonds_to_the_slab_Å": {"N1–Mo(s)": [2.31]}, "own_bonds_Å": {"N1–H2": 1.03, "N1–H3": 1.03, "N1–H4": 1.03}, "bader_charge_e": 0.02, "bader_charges_e": {"N1": -1.08, "H2": 0.36, "H3": 0.36, "H4": 0.37}, "work_function_eV": {"the_layer_alone": 3.73, "with_it": 3.52}, "wavenumbers_cm-1": "86 96 116 312 495 523 1110 1561 1572 3283 3400 3418", "to_the_nearest_spectators_Å": ["H3–H(l) 2.66", "H2–H(l) 3.85", "H3–H(l) 4.77"], "structure_Å": "N1 0.00 0.00 2.29; H2 0.10 -0.93 2.70; H3 0.71 0.63 2.68; H4 -0.93 0.36 2.54; Mo(s) 0.18 -0.10 -0.01; H(l) 3.20 -0.06 2.08; H(l) 1.75 -4.41 2.59; H(l) 4.01 4.06 2.54"}, "notes": ["Some of the clean face's values are from a cell of another width."], "run_times": ["a search for a fragment's layers with the learned potential PET-MAD (172 atoms): 2,164 s on 16 vCPUs (Intel Xeon).", "anneals by molecular dynamics, and relaxations with a learned potential, and not DFT (136 atoms): 90 s on one shared H100.", "relaxations with a learned potential, and not DFT, 2 runs (136 to 140 atoms): 2 to 3 s each on one shared H100.", "rev-vdW-DF2 relaxation of a slab in our DFT code, 8 runs (136 to 140 atoms): 226 to 774 s each on 16 vCPUs (AMD EPYC, Intel Xeon).", "rev-vdW-DF2 single point on a slab in our DFT code, with a search for lower electronic states, 4 runs (136 to 140 atoms): 117 to 1,660 s each on 16 vCPUs (AMD EPYC, Intel Xeon).", "a search for a fragment's poses with the learned potential PET-MAD (104 atoms): 131 s on 16 vCPUs (Intel Xeon).", "a search for a fragment's poses among spectators with the learned potential PET-MAD (140 atoms): 406 s on 16 vCPUs (AMD EPYC).", "r²SCAN+rVV10 single point on a slab in our DFT code, with a search for lower electronic states, 2 runs (136 to 140 atoms): 258 to 263 s each on 16 vCPUs (AMD EPYC).", "optB88-vdW single point on a slab in our DFT code, with a search for lower electronic states, 2 runs (136 to 140 atoms): 112 to 295 s each on 16 vCPUs (AMD EPYC, Intel Xeon).", "RPBE single point on a slab in our DFT code, with a search for lower electronic states, 2 runs (136 to 140 atoms): 91 to 98 s each on 16 vCPUs (AMD EPYC).", "rev-vdW-DF2 force constants of an adsorbate by finite differences in our DFT code (140 atoms): 2,349 s on 16 vCPUs (Intel Xeon)."]}